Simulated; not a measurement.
{"formula": "Ba6Au3Br2", "space_group": "C2/m", "property": "Bader charges", "method": {"name": "r²SCAN, with Bader's analysis of the density", "program": "our DFT code", "known_error": "In our tests on over 100 crystals, our DFT code's and VASP's mean charges of an element differed by 0.01 e in the median, and by about 0.3 e at most, in perchlorates, where our DFT code's match a calculation with all the electrons."}, "notes": ["A Bader charge is not an oxidation state: in a salt it's usually smaller, and in an alloy it also counts how the atoms share the space.", "Our own script averages the atoms' charges, and gives any maximum of the density on a bond between two like atoms of a non-metal or metalloid to those atoms.", "Electrons between the atoms, as in an electride, count as an atom's unless the density has a maximum there.", "The values leave out spin–orbit coupling."], "structure": {"cell": {"a": 8.18, "b": 14.187, "c": 8.471, "beta": 108.98}, "sites": [["Ba", "4i", 0.2595, 0, 0.7765], ["Ba", "8j", 0.2438, 0.166, 0.2277], ["Au", "2a", 0, 0, 0], ["Au", "4g", 0, 0.3307, 0], ["Br", "4h", 0, 0.1658, 0.5]], "relaxed_in": "r²SCAN", "starting_structure": "a calculated one from the Alexandria database"}, "values": {"mean_charges_e": {"Ba": 1.13, "Au": -1.64, "Br": -0.94}, "mean_basin_volumes_Å3": {"Ba": 38.4, "Au": 48.4, "Br": 44.7}}, "ground_state": {"method": "r²SCAN", "program": "our DFT code", "energy_above_hull_meV_per_atom": 15, "magnetic_order": "none"}, "run_times": {"this_property": ["Our DFT code, r²SCAN single point with Bader charges (11 atoms, 200 k-points): 33 s on 16 vCPUs (Intel Xeon)."]}}